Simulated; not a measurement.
{"formula": "La2MgPt4Si3", "space_group": "P-4m2", "property": "optical response and colour of a metal", "method": {"name": "r²SCAN", "program": "dft", "known_error": "In our tests on 21 metals, its reflectance near 633 nm missed the measured one by 4 percentage points in the median, but by 19 to 28 in copper, TiN and AuAl₂, and in an earlier test by 38 in VN."}, "notes": ["The spectrum is that of independent particles, without local fields or spin–orbit coupling. The free electrons' damping isn't calculated, but taken as 0.1 eV. The transitions between bands are smeared by 0.1 eV, and their lifetimes, which would smooth peaks and dips, are left out.", "A reflectance is a flat surface's at normal incidence, and the colour is that of its mirror reflection in daylight. They and ε are means over polarisations. The film is free-standing and has that mean ε, and the sunlight is AM1.5G. The sphere is far smaller than the wavelength, and a value for a range is a mean over photon energy.", "r²SCAN misplaces the f levels of La, so the transitions from or to them are unreliable.", "The lowest plasmon is taken as the first energy at which ε₁ rises through zero with an ε₂ under 2, or under 5 if that zero is sharp. The strongest peak of energy loss can lie far higher. Over 8 eV ε₁ often grazes zero, so the plasmon can be many eV wide, and another zero could have counted. Its energy hasn't been tested against measurement."], "structure": {"cell": {"a": 4.303, "c": 10.158}, "sites": [["La", "2g", 0, 0.5, 0.2522], ["Mg", "1a", 0, 0, 0], ["Pt", "1c", 0.5, 0.5, 0.5], ["Pt", "1d", 0, 0, 0.5], ["Pt", "2g", 0, 0.5, 0.8625], ["Si", "1b", 0.5, 0.5, 0], ["Si", "2g", 0, 0.5, 0.6242]], "relaxed_in": "r²SCAN", "starting_structure": "a calculated one from the Alexandria database"}, "values": {"unscreened_plasma_energy_of_free_electrons_eV": 3.96, "least_unscreened_plasma_energy_over_polarisations_eV": 2.27, "polarisation_of_plasmon_and_onset": "across c", "lowest_plasmon_eV": 15.33, "interband_onset_eV": null, "reflectance_percent": {"450 nm": 43, "550 nm": 43, "633 nm": 48, "650 nm": 48}, "permittivity_at_633_nm": {"ε1": -1.6, "ε2": 12}, "interband_ε2": {"0.5 eV": 70, "0.75 eV": 50, "1 eV": 32, "1.25 eV": 20, "1.5 eV": 18, "2 eV": 12, "3 eV": 8.7, "5 eV": 7.9}, "plasmonic_quality_−ε1/ε2_at_633_nm": 0.13, "colour_CIELAB": {"L*": 72, "a*": 4, "b*": 2, "C*": 5}, "sunlight_absorbed_by_an_opaque_piece_percent": 43, "daylight_through_a_10_nm_film_percent": 39, "width_of_hyperbolic_range_eV": 0.0, "absorption_of_a_small_sphere_in_water_um2_per_um3": {"400 to 700 nm": 21, "700 to 1350 nm": 7.4}, "mean_interband_ε2_from_800_to_2500_nm": 35}, "ground_state": {"method": "r²SCAN", "program": "dft", "energy_above_hull_meV_per_atom": 14, "magnetic_order": "none"}, "notes_on_the_results": {"notes": ["The free electrons' plasma energy is 3.96 eV (4.6 across c and 2.3 along c). The plasmon is given for light polarised across c, where the crystal conducts best. That polarisation's ε₁ first rises through zero at 1.85 eV, but with an ε₂ of 10 that is too damped to count as a plasmon. The lowest zero that is sharp, or has little loss, is the plasmon at 15.33 eV.", "Up to 8 eV, the mean ε₂ of the transitions between bands has a local peak of 11 at 4.3 eV. For light polarised across c, the ε₂ of the transitions between bands is already over 1 at 0.3 eV, the lowest energy that is looked at, so no onset is given. A clear window, in which it stays under 1 just above the plasmon, is looked for only where the plasmon lies under 5 eV.", "At 633 nm, by axis, ε is 0.80 + 11i across c and −6.3 + 14i along c. Depending on the polarisation, it reflects 43% across c and 59% along c, a contrast of 16 points.", "Between 0.5 and 5 eV, a small sphere of it in water absorbs with its most prominent peak at 3.16 eV, where its cross-section for each volume is 30 μm² per μm³ and ε is 1.7 + 6.2i for the polarisation that absorbs most. By 5 eV that cross-section has risen further, to 56. The sphere's plasmon needs ε₁ near −3.5 and a small ε₂.", "From 5.52 eV to 6.65 eV, ε₁ is negative for one polarisation and positive for another, and that is the widest of several such stretches. But to count as hyperbolic it has to be larger in size than ε₂ in both, and no such range is 0.05 eV wide. Within that stretch it comes nearest at 5.90 eV, where ε is 1.4 + 6.8i across c and −1.8 + 8.6i along c."]}, "run_times": {"this_property": ["r²SCAN single point with independent-particle optics (10 atoms, 294 k-points, 147-point k-mesh for the optics, 160 bands, k·p interpolation between the k-points): 91 s on 4 vCPUs (AMD EPYC)."]}}